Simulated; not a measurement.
{"formula": "La2Pt4ZnAs3", "space_group": "P-4m2", "property": "orbital make-up of the electronic states", "method": {"name": "r²SCAN, with Löwdin's projections of the states", "program": "our DFT code", "known_error": "In our tests on 61 crystals, our DFT code and VASP agreed within 0.05 eV on a centre and 1 point on a share nine times in ten, but another choice of orbitals often changes a share by 10 to 60% of itself, and typically moves a centre by 0.1 eV, or by 0.3 for an early metal's d and 0.7 for a metal's p."}, "notes": ["Our DFT code projects the states on free atoms' orbitals, made orthogonal by Löwdin's method, and our own script averages over energy, so counts and shares are approximate.", "A shell's centre is the mean energy of the middle 80% of its filled states, over all its element's atoms, and its marks are the means around their 10% and 90% points. Its count includes its share of the bonds, so a formally empty shell has one too.", "In our tests against measurement (in arXiv:1505.05245 and arXiv:2007.11150), r²SCAN put the d states of Zn and Cd 1.6 to 3.2 eV too high.", "Energies are from the Fermi level, and states are counted down to −12 eV, or −17 for La 5d, Zn 3d, As 4s and As 4p. A shell may have gaps between its marks, so its centre is a mean and needn't be a level. Weight in a distant band can pull a mark far out, and the centre too.", "Densities of states are of both spins, and are converged to about 5%, except beside narrow peaks and in dips. Those at the Fermi level are averaged over about 0.1 eV, so beside a steep edge they take in its tail.", "The rest of the states lies in shells that aren't named, such as most elements' outer s, or in no orbital, as between the atoms. Most metals' empty p shells aren't projected on, so their neighbours' counts and shares take in part of that weight.", "The d shell of La is wide enough to take in part of the neighbours' states, so its weight in the filled states and at the Fermi level can be too high.", "The f shell of La is empty in the free atom, so its count is mixed in from other states, and its weight in the filled states and at the Fermi level depends much on the projection.", "These states are calculated without spin–orbit coupling, which would split Pt 5d."], "structure": {"cell": {"a": 4.402, "c": 10.07}, "sites": [["La", "2g", 0, 0.5, 0.2444], ["Pt", "1a", 0, 0, 0], ["Pt", "1b", 0.5, 0.5, 0], ["Pt", "2g", 0, 0.5, 0.6221], ["Zn", "1c", 0.5, 0.5, 0.5], ["As", "1d", 0, 0, 0.5], ["As", "2g", 0, 0.5, 0.867]], "relaxed_in": "r²SCAN", "starting_structure": "a calculated one from the Alexandria database"}, "values": {"filled_shells": {"La 5d": {"electrons_per_atom": 2.2, "centre_eV": -2.92, "lower_mark_eV": null, "upper_mark_eV": -0.3}, "La 4f": {"electrons_per_atom": 0.2, "centre_eV": -2.1, "lower_mark_eV": -5.3, "upper_mark_eV": -0.2}, "Pt 5d": {"electrons_per_atom": 8.9, "centre_eV": -3.7, "lower_mark_eV": -5.7, "upper_mark_eV": -1.6}, "Zn 3d": {"electrons_per_atom": 10.0, "centre_eV": -7.59, "lower_mark_eV": -7.8, "upper_mark_eV": -6.6}, "As 4s": {"electrons_per_atom": 1.6, "centre_eV": -12.05, "lower_mark_eV": -12.8, "upper_mark_eV": -5.5}, "As 4p": {"electrons_per_atom": 3.6, "centre_eV": -4.52, "lower_mark_eV": -6.8, "upper_mark_eV": -0.9}}, "states_at_the_fermi_level_per_eV_per_atom": 0.44, "mean_states_per_eV_per_atom_in_ranges_from_the_fermi_level": {"−1.5 to 0 eV": 0.53, "−0.3 to 0 eV": 0.55, "0 to 0.3 eV": 0.41, "0 to 1.5 eV": 0.36}, "shares_at_the_fermi_level_percent": {"La 5d": 26, "Pt 5d": 25, "As 4p": 20, "La 4f": 5, "As 4s": 3, "the rest": 20}, "states_at_the_fermi_level_per_eV_per_atom_of_its_element": {"La 5d": 0.58, "La 4f": 0.11, "Pt 5d": 0.28, "Zn 3d": 0.011, "As 4s": 0.046, "As 4p": 0.3}}, "ground_state": {"method": "r²SCAN", "program": "our DFT code", "energy_above_hull_meV_per_atom": 108, "magnetic_order": "none"}, "notes_on_the_results": {"notes": ["Part of La 5d lies far down, among the s bands, which pull its lower mark down to −8.4 eV, so that isn't given as a value.", "Within 1.5 eV of the Fermi level the density of states, per eV and atom and averaged over about 0.1 eV, is highest (0.72) at −0.65 eV. It stays above half of that from −0.83 to +0.33 eV. Within 1.5 eV of the Fermi level it is lowest (0.27) at −1.00 eV."]}, "run_times": {"this_property": ["Our DFT code, r²SCAN single point with density of states (10 atoms, 256 k-points, 1,575-point k-mesh for the density of states): 62 s on 16 vCPUs (Intel Xeon)."]}}